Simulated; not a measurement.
{"formula": "SO3", "space_group": "P2_1/c", "property": "surface energy and band edges", "of": {"face": "(0 0 1)", "termination": "O, with O at 0.87 Å and SO at 1.21 Å beneath it as cut"}, "method": {"name": "r²SCAN+rVV10 on a slab, with HSE06 for the band edges that are marked so", "program": "dft", "known_error": "In our tests on ten faces, ionisation energies were on average 0.4 eV off in HSE06 and 0.8 in r²SCAN, and up to 1.1 and 1.7 too low (MgO), and seven faces' affinities 0.3 and 0.4 eV off on average, and up to 0.9 and 1.2; the surface energy is untested."}, "notes": ["Layers, chains or molecules can stay where the learned potential left them, with forces under the limit, so the outer atoms' moves are unsure.", "The cut breaks no bond between nearest neighbours.", "The slab is bare and stoichiometric. A learned potential (PET-OMat) chose its cut and starting positions, from which r²SCAN+rVV10 relaxed it, with its middle held. A reconstruction may have been missed.", "The remaining notes are on the crystal's structure and ground state.", "The gap in r²SCAN+rVV10 is typically 20 to 30% too narrow, by our tests."], "caution": "Some of these results are doubtful; see the notes after them.", "values": {"surface_energy_J_per_m2": 0.12, "ionisation_energy_eV": 9.69, "electron_affinity_eV": 3.57, "ionisation_energy_hse06_eV": 10.59, "electron_affinity_hse06_eV": 3.1, "gap_at_face_eV": 6.12, "tensile_surface_stress_averaged_over_directions_N_per_m": 0.0, "outer_atoms_move_out_from_slab_middle_A": {"O": 0.02}}, "structure": {"cell": {"a": 6.062, "b": 4.03, "c": 8.85, "beta": 109.95}, "sites": [["S", "4e", 0.1807, 0.024, 0.295], ["O", "4e", 0.0029, 0.2268, 0.6645], ["O", "4e", 0.2868, 0.1961, 0.4403], ["O", "4e", 0.2977, 0.6472, 0.7059]], "relaxed_in": "r²SCAN+rVV10", "starting_structure": "a measured one from the Crystallography Open Database", "slab": {"atoms": 48, "thickness_A": 25.0, "surface_cell": {"a": 4.03, "b": 6.06, "gamma": 90.0}}}, "ground_state": {"method": "r²SCAN+rVV10", "program": "dft", "energy_above_hull_meV_per_atom": 0, "magnetic_order": "none"}, "notes_on_the_results": {"notes": ["The gap is wider than any in our tests, so the band edges may be off by more than in those.", "The remaining notes are on the crystal's structure and ground state.", "Its volume ends 8% smaller than in the measured structure from which it began. The calculation leaves out thermal and zero-point expansion."]}, "run_times": {"this_property": ["The learned potential PET-OMat, first guess at the structure, which DFT may not use (16 atoms): 11 s on 4 vCPUs (AMD EPYC).", "The learned potential PET-OMat, screening and relaxations of candidate slabs, 3 runs (at most 128 atoms): from 66 s (1 face) to 7.1 min (14 faces) on 16 vCPUs (Intel Xeon), summing to 9.5 min.", "r²SCAN+rVV10 relaxation in a fixed cell, 10 runs (cell with vacuum): from 28 s (48 atoms, 8 k-points, 2 steps) to 2.0 min (48 atoms, 8 k-points, 6 steps) on 16 vCPUs (AMD EPYC), summing to 12 min.", "r²SCAN+rVV10 single point, 12 runs (cell with vacuum): from 11 s (32 atoms, 6 k-points) to 46 s (48 atoms, 15 k-points) on 16 vCPUs, summing to 4.5 min.", "r²SCAN+rVV10 single point, 6 runs: from 11 s (16 atoms, 60 k-points) to 31 s (32 atoms, 6 k-points, cell with vacuum) on 4 vCPUs (AMD EPYC), summing to 1.8 min.", "r²SCAN+rVV10 single point with band energies, 5 runs (48 atoms, cell with vacuum): from 28 s (15 k-points, bands at 26 k-points) to 73 s (20 k-points, bands at 35 k-points) on 16 vCPUs, summing to 4.4 min.", "r²SCAN+rVV10 single point with band energies, 2 runs (16 atoms, bands at 1 k-point): 7 s (45 k-points) and 7 s (36 k-points) on 4 vCPUs (AMD EPYC).", "HSE06 single point with band energies (16 atoms, 45 k-points, bands at 1 k-point): 20 s on 16 vCPUs (AMD EPYC).", "HSE06 single point, 5 runs (32 atoms, 6 k-points, cell with vacuum): 47 s to 3.7 min each on 16 vCPUs, summing to 12 min.", "Together these used 12 vCPU-hours.", "These runs were for 5 cuts of its faces together."]}}